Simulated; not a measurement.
{"formula": "CdSnF6", "space_group": "R-3", "property": "point defect", "of": {"defect": "Cd on Sn's site"}, "method": {"name": "HSE06 supercell at one k-point, with the atoms held where r²SCAN left them after a search in PBEsol, and corrected for its size", "program": "VASP 6.6.1, with our DFT code for the band gap and the permittivities, and pydefect 0.10.1 for the correction", "known_error": "This sort of defect wasn't checked systematically, but donors' levels deeper than 0.1 eV were 0.3 eV from measured ones on average, and anion vacancies' 0.5 eV; it binds localised holes less deeply than our study in r²SCAN, by up to 2 eV in the widest gaps."}, "notes": ["Charges from +2 to −2 were calculated, in a supercell of 48 atoms whose images lie 9.5 Å apart. There, at one mean-value k-point, away from Γ, VASP relaxed 17 defect structures with PBEsol, and then, with r²SCAN, the best at each charge that the defect held. A relaxation stops, often at its first step in the second functional, once it is predicted to gain under 4 meV more in the first or 8 meV in the second, and that gain is counted. One that runs out of steps may have up to 50 meV left. The size correction (after Kumagai and Oba) uses a static permittivity of 5.4 to 6.0 by axis.", "VASP then ran HSE06 on four of the defect's structures and on the perfect cell, with the atoms held. Those are the states that were stable in r²SCAN or might become so, and the hybrid hasn't tested any other charge. The valence-band top is the perfect cell's highest level, moved by r²SCAN's step from its k-point to the true top, and the gap of 6.3 eV is HSE06's by our DFT code. These values leave out spin–orbit coupling, which hardly changes the ground state's gap.", "No charge more negative than −2 was calculated, so any level at which this Cd takes electrons into its own s shell is missing. Each charge's spin was chosen at a k-point that splits degenerate levels, and in PBEsol unless another came close there, so a higher one may be the true one. Only the nearest neighbours are listed, so longer bonds may be left out.", "The remaining notes are on the crystal's structure and ground state.", "The gap of a halide in r²SCAN is typically 25 to 35% too narrow, by our tests."], "caution": "Some of these results are doubtful; see the notes after them.", "values": {"host_band_gap_eV": 6.25, "stable_charges": null, "transition_levels": [{"charges": "+1/0", "above_valence_band_eV": null, "below_conduction_band_eV": null}, {"charges": "0/-1", "above_valence_band_eV": null, "below_conduction_band_eV": null}, {"charges": "-1/-2", "above_valence_band_eV": 3.1, "below_conduction_band_eV": 3.15}]}, "structure": {"cell": {"a": 5.287, "c": 14.849}, "sites": [["Cd", "3a", 0, 0, 0], ["Sn", "3b", 0, 0, 0.5], ["F", "18f", 0.0158, 0.3109, 0.5775]], "relaxed_in": "r²SCAN", "starting_structure": "a calculated one from the Materials Project"}, "ground_state": {"method": "r²SCAN", "program": "our DFT code", "energy_above_hull_meV_per_atom": 0, "magnetic_order": "none"}, "notes_on_the_results": {"notes": ["The study in r²SCAN has these doubts. At a charge of 0 the second hole comes out 2.46 eV less deep than the first, but from plain r²SCAN, which tends to spread such carriers. So that charge may well lie lower, and its energy and levels aren't settled. By this method a hole also traps itself in the perfect crystal, by 1.47 eV, so no more than the rest of its depth binds it to the defect. Whether a charge more positive than 0 is stable isn't known, since that turns on an energy that this method can't give. The hybrid ran only on its structures, so a level beside a charge of 0 isn't settled here either.", "As the Fermi level rises through the gap, the defect's charge seems to go from +1 to 0, then −1, then −2. (+1/0) isn't settled, and came out 0.92 eV above the valence-band top and 5.34 eV below the conduction-band bottom. (0/−1) isn't settled, and came out 2.11 eV above the valence-band top and 4.14 eV below the conduction-band bottom. (−1/−2) lies 3.10 eV above the valence-band top and 3.15 eV below the conduction-band bottom.", "Counting from the valence-band top, the study from r²SCAN's energies, in the same gap, has (+1/0) at 0.64 eV; (0/−1) unsettled at 1.75 eV; (−1/−2) at 4.21 eV. That study's energy at a charge of −1 isn't plain r²SCAN's, whose self-interaction tends to spread a carrier. The trapped hole's energy is taken from its orbital, as calculated in the same structure without that carrier. Not all of that study's levels are settled.", "At a charge of −2, it has 6 F at 2.21 Å, where Sn had 6 F at 1.97 Å. At a charge of −1, with one unpaired electron and 96% of the atoms' spin on one Cd and four F, it has 6 F at 2.05 to 2.20 Å, where Sn had 6 F at 1.97 Å. At a charge of 0, with two unpaired electrons and 93% of the atoms' spin on one Cd and six F, it has 6 F at 2.08 Å, where Sn had 6 F at 1.97 Å. At a charge of +1, with one unpaired electron and 93% of the atoms' spin on four F and one Cd, it has 4 F at 2.02 to 2.13 Å, where Sn had 6 F at 1.97 Å (of which 2 F are now 2.54 to 3.48 Å away), and lies 1.2 Å off the site, and one F atom has moved 2.2 Å off its site, and two F have formed a bond of 1.49 Å.", "At a charge of +1, HSE06 leaves a force of 1.7 eV/Å, net of any in the perfect cell, on an atom, so that state might gain up to some tenths of an eV by relaxing. With self-interaction taken out, the study in r²SCAN traps a hole 4.21 eV from the valence-band top, at a charge of −1. Methods can differ by half an eV or more on such a carrier, even on one structure.", "HSE06 often makes so wide a gap too narrow, by a few tenths of an eV or, in the widest, by over 2 eV, so levels may lie further from one edge or both than is given, and one just inside the true gap may be missed."]}, "run_times": {"this_property": ["Our DFT code, r²SCAN single point (8 atoms, 98 k-points): 4 s on 4 vCPUs (AMD EPYC 9R45).", "Our DFT code, HSE06 single point with band energies (8 atoms, 50 k-points, bands at 1 k-point): 19 s on 16 vCPUs (AMD EPYC).", "Our DFT code, r²SCAN single point with band energies (8 atoms, 196 k-points, bands at 4 k-points): 7 s on 4 vCPUs (Intel Xeon).", "Our DFT code, r²SCAN DFPT Γ-point phonons, permittivity and Born charges with their ground state (8 atoms, 98 k-points, further k-points of its own for the field's response): 18 s on 16 vCPUs (AMD EPYC).", "pydefect, finite-size charge corrections, 28 runs: 2 to 4 s each on 4 vCPUs (AMD EPYC), summing to 75 s.", "Its runs, timed or not, include those on the perfect crystal, and the semilocal search for the defect's structures."]}}